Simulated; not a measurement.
{"formula": "CsK2LiH4", "space_group": "Cmcm", "property": "spin–orbit splittings at the band edges", "method": {"name": "r²SCAN with spin–orbit coupling", "program": "dft", "known_error": "In our tests on 11 semiconductors with no atom heavier than tellurium, r²SCAN's split-off energies were typically 5% under the measured ones (in Carrier and Wei, arXiv:cond-mat/0403409), while its gaps are usually too narrow, and its spin splittings have had only one test against measurement (Sakano et al., arXiv:1205.3005)."}, "notes": ["The bands, and so the gap, were made self-consistent with spin–orbit coupling, with no atom moved.", "The crystal has an inversion, which with time reversal keeps every level twofold, so no band's spins are split.", "The remaining notes are on the crystal's structure and ground state.", "The gap in r²SCAN is typically 20 to 30% too narrow, by our tests."], "values": {"r²SCAN_gap_without_the_coupling_eV": 3.81, "r²SCAN_gap_with_the_coupling_eV": 3.81, "valence_top_at": "Γ", "conduction_bottom_at": "Γ", "valence_spin_splitting_meV": 0, "valence_spin_splitting_coefficient_α_eV_Å": 0, "conduction_spin_splitting_meV": 0, "conduction_spin_splitting_coefficient_α_eV_Å": 0}, "structure": {"cell": {"a": 3.911, "b": 13.393, "c": 13.218}, "sites": [["Cs", "4c", 0, 0.0966, 0.25], ["K", "8f", 0, 0.3649, 0.0459], ["Li", "4c", 0, 0.8171, 0.25], ["H", "4a", 0, 0, 0], ["H", "4c", 0, 0.3904, 0.25], ["H", "8f", 0, 0.2596, 0.6318]], "relaxed_in": "r²SCAN", "starting_structure": "a calculated one from the Alexandria database"}, "ground_state": {"method": "r²SCAN", "program": "dft", "energy_above_hull_meV_per_atom": 28, "magnetic_order": "none"}, "notes_on_the_results": {"notes": ["Without the coupling, neither edge is a threefold level that lies clear of the other bands, so no split-off energy is given."]}, "run_times": {"this_property": ["r²SCAN+SOC single point with band energies (16 atoms, 24 k-points, with a search for the band edges over many further k-points): 13 s on 16 vCPUs (Intel Xeon)."]}}